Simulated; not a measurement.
{"title": "Co-reactant's ligand exchange, on amorphous InGaZnO₄ with 6.9 OH per nm²: first Zr(NMe₂)₄ binds at O–H and loses NMe₂ as HNMe₂; and in this step H₂O replaces the grafted group's NMe₂ with OH, releasing HNMe₂", "sort": "co-reactant's ligand exchange", "process": "Steps of this sort occur in a co-reactant's half-cycle of atomic layer deposition. These molecules and this surface are one of many combinations that were calculated for comparison, and need not be a working process.", "equation": "O–Zr(NMe₂)₃* + H₂O → O–Zr(NMe₂)₂(OH)* + HNMe₂", "notation": "A star marks what is bound to the surface. The atoms before a grafted atom count the surface's hydrogens that its ligands have taken, and it may be bonded to more. NMe₂ is dimethylamido.", "surface": "amorphous InGaZnO₄ with 6.9 OH per nm², carrying the product of O–H* + Zr(NMe₂)₄ → O–Zr(NMe₂)₃* + HNMe₂. Its Zr atom is bonded to one O and one OH of the face's own", "molecules": ["Zr(NMe₂)₄, tetrakis(dimethylamido)zirconium (TDMAZ)", "H₂O, water", "HNMe₂, dimethylamine"], "series": [{"series": "on several surfaces: first Zr(NMe₂)₄ binds at X–H and loses NMe₂ as HNMe₂; and in this step H₂O replaces the grafted group's NMe₂ with OH, releasing HNMe₂", "what_changes": "the surface", "here": "amorphous InGaZnO₄ with 6.9 OH per nm²"}, {"series": "on amorphous InGaZnO₄ with 6.9 OH per nm²: first M(NMe₂)₄ binds at O–H and loses NMe₂ as HNMe₂; and in this step H₂O replaces the grafted group's NMe₂ with OH, releasing HNMe₂", "what_changes": "the central atom M", "here": "Zr"}, {"series": "on amorphous InGaZnO₄ with 6.9 OH per nm²: first ZrL₄ binds at O–H and loses L as HL; and in this step H₂O replaces the grafted group's L with OH, releasing HL", "what_changes": "the ligand L", "here": "NMe₂"}, {"series": "on amorphous InGaZnO₄ with 6.9 OH per nm²: first a precursor of Zr binds at O–H and loses NMe₂ as HNMe₂; and in this step H₂O replaces the grafted group's NMe₂ with OH, releasing HNMe₂", "what_changes": "the rest of the precursor", "here": "Zr(NMe₂)₄"}], "method": {"slab": "The slab was cut from a glass that the learned potential PET-MAD-S 1.6 quenched from the melt, and that r²SCAN+rVV10 relaxed to zero stress. Its lower part is held, and carries three split water molecules. That potential placed the water, and annealed the slab, and r²SCAN+rVV10 then chose among several forms. This is one patch of 1.2 nm² of one glass, whose sites differ from each other and from other patches'. For this record DFT relaxed all but the 49 held atoms of the slab's 132 (Ga₁₂In₁₂Zn₁₂ZrC₆H₃₁N₃O₅₅), in a periodic cell of 10.83 by 10.76 Å at 88° (1.16 nm²) that is 30 Å high.", "dft": "Plane-wave PAW DFT in our DFT code, with a cutoff of 540 eV (around which the plane waves fade out), the Γ point alone, Gaussian smearing of 0.01 eV and a dipole correction. Each gas is one molecule in a box, at the same cutoff. Structures were converged on r²SCAN+rVV10's own forces, to 0.03 eV/Å unless a doubt says otherwise, by our optimiser, in which a learned potential only chooses the next point. Each energy is then a single point with a search for lower electronic states, magnetic ones included. The values in HSE06-D3(BJ), rev-vdW-DF2 and RPBE are such single points on r²SCAN+rVV10's structures, and not those methods' own minima or saddles. RPBE has no dispersion term, so can put a state that dispersion binds, as it does a large adsorbed molecule, far too high.", "search": "Paths were searched with the potential PET-MAD (PET-MAD-S 1.6, learned from r²SCAN without spin), with D3(BJ) added. From 9 choices of reacting atoms it relaxed 218 poses with the bonds half made, tried to climb from 32 of them to saddles, and drove the bonds from 20 other starts, and found 38 paths, repeats included. The choices were of these sorts: at the grafted Zr, with the molecule's hydrogen going straight to the NMe₂; at the grafted Zr, with the molecule's proton passed on by an OH bonded to two Zn; at the grafted Zr, with the molecule's proton passed on by an OH bonded to one Ga and one Zr; at the grafted Zr, with the molecule's proton passed on by an OH bonded to one Ga and one In. A second learned potential made 167 further searches for saddles and relaxed 200 poses of the adsorbed gas. 5 of the lowest paths were then tried in DFT. The record gives one that runs downhill from the gas if there is one, and otherwise the lowest, preferring those without side reactions. Each saddle has a negative curvature in DFT, and was followed down on both sides. A lower path, or another reaction altogether, may exist. Any barrier between the gas and the path's start wasn't searched for in DFT.", "zero_point_terms": "They are harmonic, from the vibrations of 18 atoms at and around the reacting bonds, with all the others held. Each is for r²SCAN+rVV10's own states, and needn't suit a method whose value is between others.", "warnings": "The optimiser's points go through the program's interface for dynamics, which can warn of a trajectory's energy whenever the search jumps to an unrelated structure. A real change of electronic state at a given structure shows against its single point, and is then listed as a doubt."}, "known_errors": ["This sort of step missed our check against measurements. Against 4 measured apparent activation energies, of silanes with silica's OH and of water with Al–CH₃, with zero-point terms added, r²SCAN+rVV10 was off by 0.27 eV on average (31% of their mean size), and too low in 2. On the same structures the error was 0.26 eV (30%) in HSE06-D3(BJ), 0.28 eV (33%) in rev-vdW-DF2, 0.48 eV (56%) in RPBE. Of 5 differences over 0.3 eV between those cases, r²SCAN+rVV10 had the right sign in 3, and was off by 0.45 eV (55%) on average. One reference was measured in supercritical CO₂, and one is our slope through two measured rates. No barrier of a metal precursor, or on a nitride, was checked. As a rough test of energies, one molecule's ligand exchanges in r²SCAN+rVV10 released this share of a whole cycle's measured heat, which includes the film's condensation: 72% for Al₂O₃.", "In 97 random steps of this kind, searched with one potential, a second search with twice the tries found a path more than 0.1 eV lower, or one with no barrier, in 16, where barriers averaged 0.9 eV. Three slower ones hadn't ended, and neither search can find a mechanism that wasn't among its routes.", "On our structures, mostly of non-metals, VASP's single points repeated 133 of r²SCAN+rVV10's barriers to 0.008 eV on average (1% of their mean size), and 159 reaction energies to 0.012 eV (1%). A finer k-mesh moved such values by under 0.01 eV on average (under 1%), and by 0.17 eV at most.", "Energies are electronic ones, extrapolated to no smearing, with no zero-point, thermal or entropy terms and no spin–orbit coupling. They hold for this slab and coverage, and the slab's size wasn't varied for this case."], "doubts": ["Some of these results are doubtful; see the notes after them."], "reacting_bonds": {"site_and_mechanism": "at the grafted Zr, with the molecule's hydrogen going straight to the NMe₂", "bonds_to_form": ["H134–N116", "Zr105–O133"], "bonds_to_break": ["O133–H134"], "bonds_free_to_break_or_stay": ["Zr105–N116"]}, "outcome": "One saddle was found on the path.", "values": [{"quantity": "barrier"}, {"quantity": "saddle's energy from the gas"}, {"quantity": "reverse barrier"}, {"quantity": "adsorption energy", "definition": "The energy of the adsorbed complex less that of the reactants apart. It's negative where the gas binds, before it reacts. Only places near the reacting sites were searched.", "eV": {"r²SCAN+rVV10": -1.08, "HSE06-D3(BJ)": -1.07, "rev-vdW-DF2": -1.06, "RPBE": -0.67}, "agreement": "The slab's 3 methods with dispersion agree on the sign, and span 0.02 eV, or 2% of r²SCAN+rVV10's value. RPBE, without dispersion, has the same sign as r²SCAN+rVV10.", "zero_point_term_to_add_eV": {"r²SCAN+rVV10": 0.11}}, {"quantity": "reaction energy", "definition": "The energy of the products apart less that of the reactants apart. It's negative where the step releases energy. The surface after was relaxed from this path's end, and may not be in its lowest form.", "eV": {"r²SCAN+rVV10": -1.04, "HSE06-D3(BJ)": -1.05, "rev-vdW-DF2": -1.03, "RPBE": -1.48}, "agreement": "The slab's 3 methods with dispersion agree on the sign, and span 0.02 eV, or 2% of r²SCAN+rVV10's value. RPBE, without dispersion, has the same sign as r²SCAN+rVV10.", "zero_point_term_to_add_eV": {"r²SCAN+rVV10": 0.09}}, {"quantity": "reaction energy before anything leaves", "definition": "The energy of the path's end less that of the reactants apart.", "eV": {"r²SCAN+rVV10": -1.4, "HSE06-D3(BJ)": -1.3, "rev-vdW-DF2": -1.25, "RPBE": -0.77}, "agreement": "The slab's 3 methods with dispersion agree on the sign, and span 0.15 eV, or 11% of r²SCAN+rVV10's value. RPBE, without dispersion, has the same sign as r²SCAN+rVV10.", "zero_point_term_to_add_eV": {"r²SCAN+rVV10": 0.16}}, {"quantity": "desorption energy of what leaves", "definition": "The energy of the products apart less that of the path's end. It includes the surface's relaxation afterwards, and no barrier to it was searched for.", "eV": {"r²SCAN+rVV10": 0.35, "HSE06-D3(BJ)": 0.25, "rev-vdW-DF2": 0.21, "RPBE": -0.71}, "agreement": "The slab's 3 methods with dispersion agree on the sign, and span 0.14 eV, or 40% of r²SCAN+rVV10's value. RPBE, without dispersion, has the opposite sign to r²SCAN+rVV10.", "zero_point_term_to_add_eV": {"r²SCAN+rVV10": -0.07}}], "notes": ["A separate search over sites and conformers found no product of this equation alone that lies more than 0.05 eV below this path's."], "states": {"about": "All of these are r²SCAN+rVV10's, unless a key names another method. An atom's number is its place in the cell, and a bonded neighbour is any atom within about 1.3 times the sum of the covalent radii, which at a saddle can be a mere contact. Energies count from the surface before the step, with any arriving gas far away. An imaginary wavenumber is from DFT's curvature along a direction that the optimiser's model gave, so its size is a lower limit. Stiff vibrations are the harmonic ones above 1300 cm⁻¹, of the atoms around the reacting bonds alone. A slab's gap and edges are those of the whole thin slab at its k-points, surface states and underside included, so they aren't the material's own. Where a molecule has no bound empty level, its LUMO is a state of its box. The dipole is the whole cell's, and is positive where its positive end is on top.", "in_order": [{"state": "the surface before the step", "is": "a minimum", "lengths_Å": {"Zr105–N116": 2.12}, "bonded_neighbours_Å": {"Zr105": "O97 1.92, O66 2.23, N125 2.07, N116 2.12, N107 2.32", "N116": "C117 1.45, C115 1.46, Zr105 2.12"}, "bader_charges_e": {"Zr105": 2.48, "N116": -1.26}, "gap_eV": {"r²SCAN+rVV10": 1.11, "HSE06-D3(BJ)": 2.02}, "band_edges_from_the_vacuum_eV": {"r²SCAN+rVV10": {"highest_filled": -4.66, "lowest_empty": -3.55}, "HSE06-D3(BJ)": {"highest_filled": -5.26, "lowest_empty": -3.23}}, "dipole_e_Å": -0.07}, {"state": "the arriving gas", "is": "a molecule of H₂O", "lengths_Å": {"O133–H134": 0.96}, "stiff_vibrations_per_cm": [1642, 3811, 3913], "bonded_neighbours_Å": {"O133": "H134 0.96, H135 0.96", "H134": "O133 0.96"}, "bader_charges_e": {"O133": -1.13, "H134": 0.57}, "homo_lumo_gap_eV": {"r²SCAN+rVV10": 7.22, "HSE06-D3(BJ)": 7.97}}, {"state": "the adsorbed complex", "is": "a minimum off the path, the lowest that was found with the gas whole, which may lie at another site", "energy_eV": -1.08, "lengths_Å": {"O133–H134": 0.98, "O133–H104": 1.66, "H135–O99": 1.84}, "bonded_neighbours_Å": {"H104": "O76 1.00", "O133": "H135 0.98, H134 0.98", "H134": "O133 0.98", "H135": "O133 0.98"}, "bader_charges_e": {"O99": -1.27, "H104": 0.64, "O133": -1.25, "H134": 0.63, "H135": 0.62, "sum over the atoms from the gas": -0.01}, "gap_eV": {"r²SCAN+rVV10": 1.07, "HSE06-D3(BJ)": 1.98}, "dipole_e_Å": -0.17}, {"state": "the path's start", "is": "a minimum", "energy_eV": -0.63, "lengths_Å": {"H134–N116": 2.84, "Zr105–O133": 2.42, "O133–H134": 0.96, "Zr105–N116": 2.17}}, {"state": "the saddle", "is": "a saddle", "energy_eV": -0.35, "lengths_Å": {"H134–N116": 1.39, "Zr105–O133": 2.36, "O133–H134": 1.14, "Zr105–N116": 2.24}, "angles_deg": {"O133–H134–N116": 154, "Zr105–N116–H134": 71, "H134–O133–Zr105": 69, "N116–Zr105–O133": 65}, "imaginary_wavenumber_per_cm": 650, "bonded_neighbours_Å": {"Zr105": "O97 1.93, O66 2.29, O133 2.36, N125 2.06, N116 2.24, N107 2.32, H134 2.22", "N116": "C117 1.46, C115 1.46, Zr105 2.24", "O133": "H135 0.96, H134 1.14, Zr105 2.36", "H134": "O133 1.14, Zr105 2.22"}, "bader_charges_e": {"Zr105": 2.54, "N116": -1.26, "O133": -1.24, "H134": 0.56}, "gap_eV": {"r²SCAN+rVV10": 1.19, "HSE06-D3(BJ)": 2.09}, "dipole_e_Å": -0.27}, {"state": "the path's end", "is": "a minimum", "energy_eV": -1.4, "lengths_Å": {"H134–N116": 1.02, "Zr105–O133": 2.09, "O133–H134": 2.64, "Zr105–N116": 2.48}, "bonded_neighbours_Å": {"Zr105": "O97 1.97, O133 2.09, O66 2.26, N125 2.09, N107 2.36, N116 2.48", "N116": "H134 1.02, C117 1.47, C115 1.47, Zr105 2.48", "O133": "H135 0.96, Zr105 2.09", "H134": "N116 1.02"}, "bader_charges_e": {"Zr105": 2.57, "N116": -1.1, "O133": -1.26, "H134": 0.36}, "gap_eV": {"r²SCAN+rVV10": 1.22, "HSE06-D3(BJ)": 2.13}, "dipole_e_Å": 0.02}, {"state": "the surface after the step", "is": "a minimum", "lengths_Å": {"Zr105–O133": 2.06}, "stiff_vibrations_per_cm": [3681, 3804], "bonded_neighbours_Å": {"Zr105": "O97 1.93, O133 2.06, O66 2.16, N125 2.07, N107 2.30", "O133": "H135 0.96, Zr105 2.06"}, "bader_charges_e": {"Zr105": 2.54, "O133": -1.27}, "gap_eV": {"r²SCAN+rVV10": 1.45, "HSE06-D3(BJ)": 2.37}, "band_edges_from_the_vacuum_eV": {"r²SCAN+rVV10": {"highest_filled": -4.92, "lowest_empty": -3.48}, "HSE06-D3(BJ)": {"highest_filled": -5.52, "lowest_empty": -3.16}}, "dipole_e_Å": -0.03}, {"state": "the leaving gas", "is": "a molecule of C₂H₇N", "lengths_Å": {"H134–N116": 1.01}, "bonded_neighbours_Å": {"N116": "H134 1.01, C117 1.45, C115 1.45", "H134": "N116 1.01"}, "bader_charges_e": {"N116": -1.03, "H134": 0.34}, "homo_lumo_gap_eV": {"r²SCAN+rVV10": 5.15, "HSE06-D3(BJ)": 5.6}}]}, "structures": {"about": "Positions in Å of the reacting groups and the atoms that hold them, with the vacuum along +z. The slab is periodic in its plane, so two bonded atoms may be printed a cell apart. The minima and saddles are r²SCAN+rVV10's.", "the path's start": "O66 6.39 6.07 16.49; O97 6.41 9.02 17.28; Zr105 5.83 7.46 18.25; N107 7.96 6.43 18.51; C115 3.16 8.74 18.87; N116 3.69 7.65 18.05; C117 2.73 6.58 17.97; H118 3.83 9.60 18.86; H119 3.01 8.44 19.92; H120 2.19 9.10 18.47; H121 3.02 5.87 17.18; H122 2.61 6.01 18.92; H123 1.72 6.92 17.71; N125 5.93 8.02 20.23; O133 5.23 5.17 18.72; H134 4.28 4.98 18.79; H135 5.51 4.83 17.85", "the saddle": "O66 6.44 6.11 16.63; O97 6.30 9.01 17.20; Zr105 6.00 7.52 18.39; N107 8.06 6.46 18.58; C115 2.90 8.17 19.27; N116 3.78 7.27 18.51; C117 3.00 6.32 17.72; H118 3.50 8.85 19.87; H119 2.23 7.61 19.93; H120 2.27 8.77 18.60; H121 3.58 5.98 16.85; H122 2.69 5.45 18.30; H123 2.09 6.78 17.34; N125 6.25 8.63 20.11; O133 5.27 5.70 19.69; H134 4.38 6.32 19.32; H135 5.20 4.79 19.39", "the path's end": "O66 6.41 5.97 16.24; O97 5.86 8.68 17.12; Zr105 5.64 6.99 18.10; N107 7.78 6.01 18.36; C115 3.22 9.12 19.14; N116 3.38 7.69 18.85; C117 2.12 7.12 18.35; H118 4.16 9.53 19.52; H119 2.43 9.29 19.89; H120 2.94 9.67 18.24; H121 1.87 7.60 17.41; H122 2.24 6.05 18.18; H123 1.29 7.29 19.04; N125 6.00 7.71 20.03; O133 4.53 5.23 18.29; H134 3.57 7.23 19.73; H135 5.05 4.44 18.42"}, "notes_on_the_results": {"doubts": ["The path's start lies 0.45 eV above the adsorbed complex. No path up to it was converged, so a higher saddle may lie there. Or a much easier way may start from that complex.", "Another proposed path, which might be lower, came to nothing in DFT. The path has a hump, at which no saddle was found."]}, "run_times": ["search for the lowest product with the learned potential PET-MAD and D3(BJ), 2 runs (135 to 142 atoms): 473 to 1,018 s each on 16 vCPUs (AMD EPYC, Intel Xeon).", "first guesses at the step's saddles with the learned potential PET-MAD and D3(BJ), 2 runs (135 to 142 atoms): 783 to 840 s each on 16 vCPUs (AMD EPYC).", "relaxations with a learned potential, and not DFT, 3 runs (125 to 135 atoms): 37 to 54 s each on one shared H100.", "checks of the proposed structures with the learned potential PET-MAD and D3(BJ), 3 runs (135 to 142 atoms): 77 to 484 s each on 8 vCPUs (AMD EPYC).", "r²SCAN+rVV10 relaxation in our DFT code, with the learned potential PET-MAD choosing the steps, 17 runs (105 to 135 atoms): 47 to 298 s each on 16 vCPUs (AMD EPYC, Intel Xeon).", "r²SCAN+rVV10 single point in our DFT code, with a search for lower electronic states, 20 runs (105 to 135 atoms): 77 to 448 s each on 16 vCPUs (AMD EPYC, Intel Xeon).", "r²SCAN+rVV10 relaxation of a molecule in our DFT code, with the learned potential PET-MAD choosing the steps (37 atoms): 56 s on 16 vCPUs (AMD EPYC).", "r²SCAN+rVV10 single point of a molecule in our DFT code, with a search for lower electronic states (37 atoms): 48 s on 16 vCPUs (AMD EPYC).", "search for the step's paths with the learned potential PET-MAD and D3(BJ) (135 atoms): 6,317 s on 16 vCPUs (AMD EPYC).", "searches for saddles and their ends with a learned potential, and not DFT, 3 runs (135 atoms): 33 to 634 s each on one shared H100.", "turning groups about their bonds, with no energies: 3 s on 4 vCPUs (AMD EPYC).", "r²SCAN+rVV10 relaxation of a molecule in our DFT code, with the learned potential PET-MAD choosing the steps, 3 runs (3 to 10 atoms): 12 to 55 s each on 8 vCPUs (AMD EPYC, Intel Xeon).", "r²SCAN+rVV10 single point of a molecule in our DFT code, with a search for lower electronic states, 3 runs (3 to 10 atoms): 15 to 49 s each on 8 vCPUs (AMD EPYC, Intel Xeon).", "r²SCAN+rVV10 search for saddles and their ends in our DFT code, with the learned potential PET-MAD choosing the steps (135 atoms): 6,812 s on 16 vCPUs (AMD EPYC).", "rev-vdW-DF2 single point of a molecule in our DFT code, with a search for lower electronic states, 2 runs (3 to 10 atoms): 11 to 42 s each on 8 vCPUs (AMD EPYC, Intel Xeon).", "RPBE single point of a molecule in our DFT code, with a search for lower electronic states, 2 runs (3 to 10 atoms): 6 to 23 s each on 8 vCPUs (AMD EPYC, Intel Xeon).", "HSE06-D3(BJ) single point of a molecule in our DFT code, with a search for lower electronic states, 2 runs (3 to 10 atoms): 12 to 24 s each on 8 vCPUs (AMD EPYC, Intel Xeon).", "rev-vdW-DF2 single point in our DFT code, with a search for lower electronic states (132 atoms): 107 s on 16 vCPUs (Intel Xeon).", "RPBE single point in our DFT code, with a search for lower electronic states (132 atoms): 86 s on 16 vCPUs (AMD EPYC).", "HSE06-D3(BJ) single point in our DFT code, with a search for lower electronic states (132 atoms): 17 s on one H100.", "rev-vdW-DF2 single points on 4 structures in our DFT code, with a search for lower electronic states (135 atoms): 160 s on 16 vCPUs (AMD EPYC).", "RPBE single points on 4 structures in our DFT code, with a search for lower electronic states (135 atoms): 155 s on 16 vCPUs (AMD EPYC).", "HSE06-D3(BJ) single points on 4 structures in our DFT code, with a search for lower electronic states (135 atoms): 62 s on one H100.", "r²SCAN+rVV10 force constants by finite differences in our DFT code, 5 runs (125 to 135 atoms): 579 to 3,880 s each on 16 vCPUs (AMD EPYC, Intel Xeon).", "r²SCAN+rVV10 force constants by finite differences in our DFT code, 2 runs (3 to 10 atoms): 35 to 1,022 s each on 8 vCPUs (AMD EPYC, Intel Xeon)."]}